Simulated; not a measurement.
{"formula": "Ba2MnAu3Sb4", "space_group": "P-4m2", "property": "electric field gradients and quadrupole couplings", "method": {"name": "r²SCAN+rVV10", "program": "dft", "known_error": "These runs use the DFT code's usual PAW data, as the ground state did."}, "notes": ["The gradients are for atoms at rest. Vzz is the tensor's principal value of largest size. A coupling is the size of eQVzz/h, for the isotope's tabulated quadrupole moment Q (Stone, IAEA, INDC(NDS)-0833, 2021). A site's number counts its element's sites in the structure's order.", "Spin–orbit coupling is left out, which can move the gradients at and beside Au and Sb. In our tests it moved some heavy elements' by next to nothing, and Bi's in Bi₂Se₃ by over half.", "The gradients are those of the magnetic state, whose order, uneven filling of the orbitals or slight distortion can give a site a gradient or an asymmetry that the structure's symmetry forbids. Where it makes a site's atoms differ, the largest is given. An NQR line leaves out the hyperfine field of that order, which would split it.", "The remaining notes are on the crystal's structure and ground state.", "r²SCAN+rVV10 can give a metal moments that are too large, or that the real one lacks, and can choose the wrong order."], "caution": "Some of these results are doubtful; see the notes after them.", "values": {"sites": {"Ba": {"Vzz_1e21_V_per_m2": 2.34, "asymmetry": 0.21, "isotope": "137Ba", "quadrupole_coupling_size_MHz": 13.3, "highest_NQR_line_MHz": 6.72}, "Mn": {"Vzz_1e21_V_per_m2": -0.7, "asymmetry": 0.0, "isotope": "55Mn", "quadrupole_coupling_size_MHz": 5.59, "highest_NQR_line_MHz": 1.68}, "Au1": {"Vzz_1e21_V_per_m2": -0.75, "asymmetry": 0.0, "Vzz_axis": "along c", "isotope": "197Au", "quadrupole_coupling_size_MHz": 9.98, "highest_NQR_line_MHz": 4.99}, "Au2": {"Vzz_1e21_V_per_m2": -7.93, "asymmetry": 0.03, "Vzz_axis": "along c (towards a neighbouring Sb)", "isotope": "197Au", "quadrupole_coupling_size_MHz": 105, "highest_NQR_line_MHz": 52.5}, "Sb1": {"Vzz_1e21_V_per_m2": -25.2, "asymmetry": 0.0, "isotope": "121Sb", "quadrupole_coupling_size_MHz": 330, "highest_NQR_line_MHz": 99.1}, "Sb2": {"Vzz_1e21_V_per_m2": -24.5, "asymmetry": 0.0, "isotope": "121Sb", "quadrupole_coupling_size_MHz": 322, "highest_NQR_line_MHz": 96.5}, "Sb3": {"Vzz_1e21_V_per_m2": -15.9, "asymmetry": 0.01, "isotope": "121Sb", "quadrupole_coupling_size_MHz": 208, "highest_NQR_line_MHz": 62.5}}}, "structure": {"cell": {"a": 4.825, "c": 11.321}, "sites": [["Ba", "2g", 0, 0.5, 0.2506], ["Mn", "1a", 0, 0, 0], ["Au", "1b", 0.5, 0.5, 0], ["Au", "2g", 0, 0.5, 0.6313], ["Sb", "1c", 0.5, 0.5, 0.5], ["Sb", "1d", 0, 0, 0.5], ["Sb", "2g", 0, 0.5, 0.8713]], "relaxed_in": "r²SCAN+rVV10", "starting_structure": "a calculated one from the Alexandria database"}, "ground_state": {"method": "r²SCAN+rVV10", "program": "dft", "energy_above_hull_meV_per_atom": 34, "magnetic_order": "antiferromagnetic"}, "notes_on_the_results": {"notes": ["At Au1, a coarser mesh of k-points changes the gradient by 7%.", "By Löwdin's projections in the DFT code, Au1's d orbitals hold 9.72 electrons, and dxy + dx²−y² − (dxz + dyz)/2 − dz² is 0.00, with z along the axis of Vzz; Au2's d orbitals hold 9.66 electrons, and dxy + dx²−y² − (dxz + dyz)/2 − dz² is 0.00, with z along the axis of Vzz. These counts move charge from anions to cations, so they compare only between sites with like neighbours, and to about 0.03 electron. A positive imbalance makes Vzz more positive, but uneven p orbitals, which aren't counted, often outweigh it.", "The gradient at Au1 and Au2 is less sure than the known error says. Those of linear gold(I) were 11 to 38% too small, and those of square-planar gold(III) up to 1.9 mm/s off, most of all where the measured one is near zero.", "At Ba, Mn, Sb1, Sb2 and Sb3, a coarser mesh of k-points may change the gradient by up to a quarter, or by 0.04 × 10²¹ V/m² where it is small."]}, "run_times": {"this_property": ["r²SCAN+rVV10 single point with electric field gradients (20 atoms, 392 k-points, spin-polarised): 1.9 min on 16 vCPUs (Intel Xeon).", "r²SCAN+rVV10 single point with electric field gradients on a coarser k-mesh as a check (20 atoms, 200 k-points, spin-polarised): 2.5 min on 16 vCPUs (Intel Xeon).", "r²SCAN+rVV10 single point (20 atoms, 200 k-points, spin-polarised): 82 s on 16 vCPUs (AMD EPYC).", "Together these used 92 vCPU-minutes."]}}